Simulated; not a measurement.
{"formula": "CaMnNiGe2", "space_group": "I-4m2", "property": "Bader charges", "method": {"name": "r²SCAN, with Bader's analysis of the density", "program": "our DFT code", "known_error": "In our tests on over 100 crystals, our DFT code's and VASP's mean charges of an element differed by 0.01 e in the median, and by about 0.3 e at most, in perchlorates, where our DFT code's match a calculation with all the electrons."}, "notes": ["A Bader charge is not an oxidation state: in a salt it's usually smaller, and in an alloy it also counts how the atoms share the space.", "Our own script averages the atoms' charges, and gives any maximum of the density on a bond between two like atoms of a non-metal or metalloid to those atoms.", "Electrons between the atoms, as in an electride, count as an atom's unless the density has a maximum there.", "The remaining notes are on the crystal's structure and ground state.", "r²SCAN can give a metal moments that are too large, or that the real one lacks, and can choose the wrong order."], "caution": "The crystal's structure or ground state is in some doubt; see the notes after the results.", "values": {"mean_charges_e": {"Ca": 1.39, "Mn": 0.53, "Ni": -0.32, "Ge": -0.8}, "mean_basin_volumes_Å3": {"Ca": 13.3, "Mn": 13.5, "Ni": 15.6, "Ge": 21.9}}, "structure": {"cell": {"a": 4.029, "c": 10.642}, "sites": [["Ca", "2a", 0, 0, 0], ["Mn", "2c", 0, 0.5, 0.25], ["Ni", "2d", 0, 0.5, 0.75], ["Ge", "4e", 0, 0, 0.3803]], "relaxed_in": "r²SCAN", "starting_structure": "a calculated one from the Alexandria database"}, "ground_state": {"method": "r²SCAN", "program": "our DFT code", "energy_above_hull_meV_per_atom": 28, "magnetic_order": "antiferromagnetic"}, "notes_on_the_results": {"notes": ["The remaining notes are on the crystal's structure and ground state.", "In its magnetic order, a distortion strains the crystal by up to 0.5% and shifts atoms by up to 0.01 Å, which is averaged out in the structure that is given."]}, "run_times": {"this_property": ["Our DFT code, r²SCAN single point with Bader charges (10 atoms, 525 k-points, spin-polarised): 86 s on 16 vCPUs (AMD EPYC)."]}}